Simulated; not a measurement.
{"formula": "Dy2CoGe2", "space_group": "C2/m", "property": "magnetic ground state among collinear orders", "method": {"name": "r²SCAN", "program": "our DFT code", "known_error": "On metals of V to Ni other than oxides and halides in our tests, it told rightly whether a magnet has a net moment or is an antiferromagnet in 82 of 96, made strong magnets' net moments 14% too large on average, and gave moments to 13 of 22 that have no magnetic order. Its competing phases and elements may have used one too. Put on one zero, their energies agreed within 0.13 meV per atom in nine of ten, but about one magnetic run in fifty ended in another state."}, "notes": ["The moments are spins alone, and a site's is that within a sphere whose radius is about 0.4 of its atom's shortest bond.", "A label such as Dy2 counts that element's sites, in the structure's order.", "Dy is calculated as trivalent, with its 4f electrons held in the core, so their moment and levels are left out. Its PAW file is pslibrary's, regenerated with an added f projector that was set by agreement with VASP.", "r²SCAN puts the magnetic metals Cr, Fe and Co too low in energy beside many of their compounds, so one that has been made can seem unstable, most of all where that element is among its competing phases.", "r²SCAN can give a metal moments that are too large, or that the real one lacks, and can choose the wrong order."], "caution": "Some of these results are doubtful; see the notes after them.", "structure": {"cell": {"a": 10.437, "b": 4.215, "c": 10.16, "beta": 118.66}, "sites": [["Dy", "4i", 0.0059, 0, 0.3329], ["Dy", "4i", 0.1852, 0, 0.1067], ["Co", "4i", 0.273, 0, 0.6312], ["Ge", "4i", 0.3464, 0, 0.4308], ["Ge", "4i", 0.4877, 0, 0.1263]], "relaxed_in": "r²SCAN", "starting_structure": "a calculated one from the Materials Project"}, "values": {"magnetic_order_without_4f_moments": "antiferromagnetic", "kind_of_order_is_decided_in_this_method": true, "net_moment_without_4f_moments_μB_per_formula_unit": 0.0, "site_moments_without_4f_moments_μB": {"Dy2": [0.05, -0.05], "Co": [1.22, -1.22]}, "list_of_orders": [{"order": "parallel spins", "energy_meV_per_magnetic_atom": 0}, {"order": "the ground state's order (spins opposed in none of the Co–Co pairs at 3.21 Å, all at 5.02 Å and none at 6.68 Å)", "energy_meV_per_magnetic_atom": 3.2}, {"order": "spins opposed in none of the Co–Co pairs at 3.21 Å, none at 5.02 Å and all at 6.68 Å", "energy_meV_per_magnetic_atom": 3.4}, {"order": "spins opposed in none of the Co–Co pairs at 3.21 Å, all at 5.02 Å and all at 6.68 Å", "energy_meV_per_magnetic_atom": 3.7}, {"order": "spins opposed in all of the Co–Co pairs at 3.21 Å, all at 5.02 Å and none at 6.68 Å", "energy_meV_per_magnetic_atom": 41}]}, "ground_state": {"method": "r²SCAN", "program": "our DFT code", "energy_above_hull_meV_per_atom": 10}, "notes_on_the_results": {"notes": ["By their coarse meshes of k-points, the list's energies can be several meV off.", "Spins are parallel out to 4.22 Å, and opposed in all of the Co–Co pairs at 5.00 Å and in all at 5.63 Å.", "This is the lowest state found from 14 collinear starts. The list's distances and energies, per Co, are from rougher runs with fewer k-points, on the structure relaxed from parallel spins. With the two compared states relaxed and with the full k-points, this state lies 5.9 meV per Co below parallel spins. The list leaves out further states, from +9.2 up."]}}